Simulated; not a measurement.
{"formula": "C5H6O7U", "space_group": "P2_1", "property": "spin–orbit splittings at the band edges", "method": {"name": "r²SCAN with spin–orbit coupling", "program": "dft", "known_error": "In our tests on 11 semiconductors with no atom heavier than tellurium, r²SCAN's split-off energies were typically 5% under the measured ones (in Carrier and Wei, arXiv:cond-mat/0403409), while its gaps are usually too narrow, and its spin splittings have had only one test against measurement (Sakano et al., arXiv:1205.3005)."}, "notes": ["The bands, and so the gap, were made self-consistent with spin–orbit coupling, with no atom moved.", "Coordinates of k are in the reciprocal axes of the conventional cell.", "The remaining notes are on the crystal's structure and ground state.", "Where empty 5f levels set the gap, that in r²SCAN+rVV10 can be far narrower than a hybrid functional's, and we haven't tested it against measurement.", "With spin–orbit coupling a gap in r²SCAN+rVV10 is usually too narrow, so it needn't be nearer the real one than the gap without."], "caution": "The crystal's structure or ground state is in some doubt; see the notes after the results.", "values": {"r²SCAN_gap_without_the_coupling_eV": 2.75, "r²SCAN_gap_with_the_coupling_eV": 2.41, "valence_top_at": "near k = (0.48, 0.02, 0.1)", "conduction_bottom_at": "near k = (0.48, 0.02, 0.1)", "valence_spin_splitting_meV": 5, "valence_spin_splitting_coefficient_α_eV_Å": "under 0.05", "conduction_spin_splitting_meV": 4, "conduction_spin_splitting_coefficient_α_eV_Å": "under 0.05"}, "structure": {"cell": {"a": 8.222, "b": 9.583, "c": 10.515, "beta": 104.55}, "sites": [["U", "2a", 0.2144, 0.0038, 0.1254], ["U", "2a", 0.2382, 0.7545, 0.5891], ["H", "2a", 0.0706, 0.4316, 0.5112], ["H", "2a", 0.0867, 0.3303, 0.0049], ["H", "2a", 0.0126, 0.2632, 0.7307], ["H", "2a", 0.1268, 0.4181, 0.2311], ["H", "2a", 0.1628, 0.3982, 0.754], ["H", "2a", 0.2268, 0.2273, 0.8101], ["H", "2a", 0.3386, 0.5801, 0.9262], ["H", "2a", 0.3011, 0.5318, 0.28], ["H", "2a", 0.377, 0.2715, 0.5014], ["H", "2a", 0.4174, 0.4238, 1.0096], ["H", "2a", 0.4403, 0.2044, 0.6639], ["H", "2a", 0.4596, 0.5865, 0.0913], ["C", "2a", 0.1269, 0.1025, 0.5677], ["C", "2a", 0.1279, 0.6565, 0.0651], ["C", "2a", 0.1427, 0.2872, 0.7323], ["C", "2a", 0.1773, 0.2539, 0.5995], ["C", "2a", 0.2068, 0.5117, 0.0692], ["C", "2a", 0.2446, 0.4515, 0.2092], ["C", "2a", 0.3658, 0.5265, 0.0206], ["C", "2a", 0.3615, 0.2813, 0.6009], ["C", "2a", 0.3606, 0.3258, 0.2278], ["C", "2a", 0.4162, 0.4261, 0.6518], ["O", "2a", 0.0132, 0.1736, 0.016], ["O", "2a", 0.0222, 0.5864, 0.5018], ["O", "2a", 0.0652, 0.3285, 0.4958], ["O", "2a", 0.0837, 0.4301, 0.9791], ["O", "2a", 0.1627, 0.0352, 0.2766], ["O", "2a", 0.209, 0.7272, 0.7483], ["O", "2a", 0.2047, 0.7516, 0.1367], ["O", "2a", 0.2225, 0.0041, 0.6142], ["O", "2a", 0.269, 0.7784, 0.4299], ["O", "2a", 0.2611, 0.9803, 0.9714], ["O", "2a", 0.3308, 0.2291, 0.1439], ["O", "2a", 0.354, 0.5299, 0.5826], ["O", "2a", 0.4822, 0.9381, 0.237], ["O", "2a", 0.4824, 0.3233, 0.3281]], "relaxed_in": "r²SCAN+rVV10", "starting_structure": "a measured one from the Crystallography Open Database"}, "ground_state": {"method": "r²SCAN+rVV10", "program": "dft", "energy_above_hull_meV_per_atom": 131, "magnetic_order": "none"}, "notes_on_the_results": {"notes": ["Without the coupling, the conduction edge at the zone-boundary point k = (0.5, 0, −0.5) has three levels within 57 meV. With it, the second pair of levels there lies 65 meV higher than the first, and the third 97 meV higher. The closest fit to one threefold level has a split-off energy of 68 meV. That doesn't count as a value, since they may be unrelated f levels of U.", "Without the coupling, the valence edge isn't a threefold level that lies clear of the other bands, so it gets no split-off energy.", "Spins at the valence edge: the band's two branches lie 5.4 meV apart. The edge lies 0.064 Å⁻¹ from the zone-boundary point k = (0.5, 0, 0), where time reversal makes them meet, and under 1 meV higher than the band there. Near that point they have no splitting that is linear in k, or one with a coefficient under 0.05 eV Å. The fit gives about 0.044, which is too small to be resolved here.", "Spins at the conduction edge: the band's two branches lie 4.0 meV apart. The edge lies 0.108 Å⁻¹ from the zone-boundary point k = (0.5, 0, 0), where time reversal makes them meet, and 1.2 meV lower than the band there. Near that point they have no splitting that is linear in k, or one with a coefficient under 0.05 eV Å. The fit gives about 0.033, which is too small to be resolved here.", "The remaining notes are on the crystal's structure and ground state.", "The ground state's band edges weren't searched for again with spin–orbit coupling, so its gap with that may be too wide."]}, "run_times": {"this_property": ["r²SCAN single point, 2 runs (76 atoms): 15 s (12 k-points) and 35 s (48 k-points) on 16 vCPUs (AMD EPYC).", "r²SCAN single point with band energies, 3 runs (76 atoms, 12 k-points): from 26 s (bands at 15 k-points) to 44 s (bands at 39 k-points) on 16 vCPUs (AMD EPYC), summing to 1.9 min.", "r²SCAN+SOC single point with band energies (76 atoms, 12 k-points, with a search for the band edges over many further k-points): 6.7 min on 16 vCPUs (AMD EPYC).", "Together these used 2.5 vCPU-hours."]}}